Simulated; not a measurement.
{"formula": "Zr4Pt2In5", "space_group": "P2/m", "property": "electric field gradients and quadrupole couplings", "method": {"name": "r²SCAN", "program": "dft", "known_error": "These runs use's own PAW data, which differ from the ground state's."}, "notes": ["The gradients are for atoms at rest. Vzz is the tensor's principal value of largest size. A coupling is the size of eQVzz/h, for the isotope's tabulated quadrupole moment Q (Stone, IAEA, INDC(NDS)-0833, 2021). A site's number counts its element's sites in the structure's order.", "Spin–orbit coupling is left out, which can move the gradients at and beside Pt and In. In our tests it moved some heavy elements' by next to nothing, and Bi's in Bi₂Se₃ by over half.", "We haven't compared a gradient at Pt with measurement, so the known error doesn't cover it."], "structure": {"cell": {"a": 7.537, "b": 3.344, "c": 9.366, "beta": 94.39}, "sites": [["Zr", "2m", 0.2735, 0, 0.5627], ["Zr", "2m", 0.3168, 0, 0.1396], ["Pt", "2n", 0.4235, 0.5, 0.3627], ["In", "1b", 0, 0.5, 0], ["In", "2n", 0.0398, 0.5, 0.3248], ["In", "2n", 0.3353, 0.5, 0.8563]], "relaxed_in": "r²SCAN", "starting_structure": "a calculated one, made by putting other elements into a structure from the Materials Project or the Crystallography Open Database and relaxing it with the learned potential PET-OMat"}, "values": {"sites": {"Zr1": {"Vzz_1e21_V_per_m2": 4.96, "asymmetry": 0.73, "isotope": "91Zr", "quadrupole_coupling_size_MHz": 21.1, "highest_NQR_line_MHz": 5.84}, "Zr2": {"Vzz_1e21_V_per_m2": 6.63, "asymmetry": 0.72, "isotope": "91Zr", "quadrupole_coupling_size_MHz": 28.2, "highest_NQR_line_MHz": 7.83}, "Pt": {"Vzz_1e21_V_per_m2": 24.9, "asymmetry": 0.68, "Vzz_axis": "along b"}, "In1": {"Vzz_1e21_V_per_m2": -16.8, "asymmetry": 0.54, "isotope": "115In", "quadrupole_coupling_size_MHz": 314, "highest_NQR_line_MHz": 51.0}, "In2": {"Vzz_1e21_V_per_m2": -10.5, "asymmetry": 0.35, "isotope": "115In", "quadrupole_coupling_size_MHz": 195, "highest_NQR_line_MHz": 32.2}, "In3": {"Vzz_1e21_V_per_m2": -9.52, "asymmetry": 0.11, "isotope": "115In", "quadrupole_coupling_size_MHz": 178, "highest_NQR_line_MHz": 29.6}}}, "ground_state": {"method": "r²SCAN", "program": "dft", "energy_above_hull_meV_per_atom": 47, "magnetic_order": "none"}, "notes_on_the_results": {"notes": ["By Löwdin's projections in the DFT code, Pt's d orbitals hold 8.87 electrons, and dxy + dx²−y² − (dxz + dyz)/2 − dz² is −0.02, with z along the axis of Vzz. These counts move charge from anions to cations, so they compare only between sites with like neighbours, and to about 0.03 electron. A positive imbalance makes Vzz more positive, but uneven p orbitals, which aren't counted, often outweigh it.", "The gradient at Pt is what is left of large parts that cancel.", "At Zr1, Zr2, In1, In2 and In3, a coarser mesh of k-points may change the gradient by up to a quarter, or by 0.04 × 10²¹ V/m² where it is small."]}, "run_times": {"this_property": ["r²SCAN single point with electric field gradients (11 atoms, 780 k-points): 2.3 min on 4 vCPUs (Intel Xeon).", "r²SCAN single point with electric field gradients on a coarser k-mesh as a check (11 atoms, 360 k-points): 38 s on 4 vCPUs (Intel Xeon).", "r²SCAN single point (11 atoms, 360 k-points): 18 s on 16 vCPUs (AMD EPYC).", "Together these used 16 vCPU-minutes."]}}